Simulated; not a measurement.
{"formula": "Al6Ge5", "space_group": "R-3c", "property": "self-trapping of a carrier as a small polaron", "of": {"carrier": "hole"}, "method": {"name": "r²SCAN supercell at one k-point, searched from several distortions in PBEsol, with the carrier's self-interaction avoided by taking its energy from an orbital of the distorted, neutral cell and its forces from a run with a twentieth of it", "program": "VASP 6.6.1, with our DFT code for the permittivities", "known_error": "In 34 cases in oxides and halides, of which only three were free holes, it agreed with measurement on whether a carrier traps itself."}, "notes": ["A starting distortion around a single atom was calculated for Ge and Al."], "values": {"trapping_energy_eV": 0.0}, "structure": {"cell": {"a": 11.456, "c": 11.665}, "sites": [["Al", "36f", 0.0763, 0.2388, 0.4091], ["Ge", "12c", 0, 0, 0.1435], ["Ge", "18e", 0.3498, 0, 0.25]], "relaxed_in": "r²SCAN", "starting_structure": "a calculated one from the Materials Project"}, "ground_state": {"method": "r²SCAN", "program": "our DFT code", "energy_above_hull_meV_per_atom": 47, "magnetic_order": "none"}, "notes_on_the_results": {"notes": ["The supercell has 66 atoms, and its images lie 11.5 Å apart. In that cell, at one mean-value k-point, away from Γ, VASP relaxed five starting distortions with PBEsol, in which none bound the hole, and then the likeliest of them with r²SCAN. In r²SCAN, at that k-point, the undistorted cell's highest filled orbital is 80% on Ge and 20% on Al, counting only what lies within spheres about the atoms.", "No self-trapped hole was found. From the likeliest starting structure it spread too far to count as localised in both functionals, even when the forces that it exerts on the atoms were artificially increased. So the trapping energy is given as 0. A large polaron, wider than the cell, isn't ruled out.", "The remaining notes are on the crystal's structure and ground state.", "At its size, the gap in r²SCAN is typically 20 to 40% too narrow, by our tests, and can be under half the real one."]}, "run_times": {"this_property": ["Our DFT code, r²SCAN single point (22 atoms, 3×3×3 k-mesh): 7 s on 4 vCPUs (AMD EPYC).", "Our DFT code, r²SCAN DFPT Γ-point phonons, permittivity and Born charges with their ground state (22 atoms, 54 k-points, 250-point k-mesh for the density and further k-points of its own for the field's response): 2.5 min on 16 vCPUs (AMD EPYC)."]}}